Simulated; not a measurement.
{"formula": "Pa2Sn2Se7", "space_group": "Imm2", "property": "Mössbauer parameters", "of": {"nucleus": "119Sn"}, "method": {"name": "r²SCAN+rVV10", "program": "dft", "known_error": "In our tests its isomer shifts missed 27 measured ones by 0.12 mm/s on average, and its splittings were typically a quarter off, and too large for tin(II)."}, "notes": ["The parameters are for atoms at rest. Velocities are for the γ ray of 23.87 keV. The splitting has the sign of eQVzz, for the excited level's tabulated quadrupole moment Q of −132 mb (Stone, IAEA, INDC(NDS)-0833, 2021). A site's number counts its element's sites in the structure's order.", "The isomer shift is against CaSnO₃ or SnO₂, from the density at the nucleus by a straight line that is fitted to the measured shifts of 27 sites. How well it ranks similar crystals hasn't been tested.", "Spin–orbit coupling is left out, which can move the gradients at and beside Pa and Sn. In our tests it moved some heavy elements' by next to nothing, and Bi's in Bi₂Se₃ by over half.", "The remaining notes are on the crystal's structure and ground state.", "Few compounds of Pa have been made, so a missing competing phase is likelier than usual.", "The ground state's two gaps alone don't show whether spin–orbit coupling has inverted the bands.", "With spin–orbit coupling a gap in r²SCAN+rVV10 is usually too narrow, unless the bands are inverted, so it needn't be nearer the real one than the gap without."], "caution": "The crystal's structure or ground state is in some doubt; see the notes after the results.", "structure": {"cell": {"a": 4.003, "b": 15.131, "c": 9.13}, "sites": [["Pa", "4d", 0, 0.242, 0], ["Sn", "2a", 0, 0, 0.2432], ["Sn", "2b", 0, 0.5, 0.2394], ["Se", "2a", 0, 0, 0.9428], ["Se", "4d", 0, 0.1277, 0.5133], ["Se", "4d", 0, 0.3182, 0.3031], ["Se", "4d", 0, 0.3489, 0.6908]], "relaxed_in": "r²SCAN+rVV10", "starting_structure": "a calculated one from the Alexandria database"}, "values": {"sites": {"Sn1": {"isomer_shift_mm_per_s": 3.65, "quadrupole_splitting_mm_per_s": 0.93, "Vzz_1e21_V_per_m2": -11.0, "asymmetry": 0.31, "Vzz_axis": "along c (towards a neighbouring Se)"}, "Sn2": {"isomer_shift_mm_per_s": 3.39, "quadrupole_splitting_mm_per_s": 0.52, "Vzz_1e21_V_per_m2": -6.3, "asymmetry": 0.04, "Vzz_axis": "along c"}}, "mean_isomer_shift_mm_per_s": 3.52}, "ground_state": {"method": "r²SCAN+rVV10", "program": "dft", "energy_above_hull_meV_per_atom": 23, "magnetic_order": "none"}, "notes_on_the_results": {"notes": ["By Löwdin's projections, Sn1's valence shell holds 1.86 s and 1.68 p electrons, of which the p orbital along the axis of Vzz holds 0.62 electrons, and the two across it 0.53 each on average; Sn2's valence shell holds 1.80 s and 1.81 p electrons, of which the p orbital along the axis of Vzz holds 0.67 electrons, and the two across it 0.57 each on average. These counts move charge from anions to cations, so they compare only between sites with like neighbours, and to about 0.03 electron. In our tests an imbalance of under 0.2 electron followed the gradient poorly. In a few test crystals an s electron was worth about +3.6 mm/s of shift, and a p electron −0.4.", "The remaining notes are on the crystal's structure and ground state.", "At its size, the gap in r²SCAN+rVV10 is typically 20 to 40% too narrow, by our tests, and can be under half the real one."]}, "run_times": {"this_property": ["r²SCAN+rVV10 single point with electric field gradients (11 atoms, 135 k-points): 1.7 min on 4 vCPUs (Intel Xeon).", "r²SCAN+rVV10 single point (11 atoms, 135 k-points): 1.9 min on 4 vCPUs (Intel Xeon).", "Together these used 14 vCPU-minutes."]}}